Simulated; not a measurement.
{"formula": "Cs2AgSbCl6", "space_group": "Fm-3m", "property": "the gap and the moments in HISS, a hybrid with two range separations", "method": {"name": "a middle-range hybrid, starting from the crystal as relaxed in r²SCAN+rVV10", "program": "dft", "run_in": "HISS", "in_general": "HISS has exact exchange only at middle range (Lucero et al., 2012). Spin–orbit coupling and zero-point motion are left out. Allowing for those, in our tests it usually beat HSE06 in main-group semiconductors above 1.5 eV (tetrahedral ones mostly within 0.3), copper and silver halides, and wide-gap ionic crystals, though there it stays too narrow. Narrower gaps were too wide, and transition-metal oxides' by up to 3 eV. The DFT code gives the levels and the moments, and our own scripts find the band edges among them.", "caveats": ["The authors of HISS fitted its three parameters partly to the band gaps of a small set of solids, and this crystal may have been among them."]}, "notes": ["The DFT code calculated the crystal as relaxed in r²SCAN+rVV10, with no atom moved, in HISS, which has exact exchange only at middle range, on PBE: at most 36%, where two electrons are 0.8 Å apart, and none where they meet or are far apart."], "structure": {"cell": {"a": 10.616}, "sites": [["Cs", "8c", 0.25, 0.25, 0.25], ["Ag", "4a", 0, 0, 0], ["Sb", "4b", 0.5, 0.5, 0.5], ["Cl", "24e", 0.2512, 0, 0]], "relaxed_in": "r²SCAN+rVV10", "starting_structure": "a measured one from the Crystallography Open Database"}, "values": {"band_gap_by_HISS_in_eV": 2.56, "excess_of_the_least_direct_gap_over_the_band_gap_by_HISS_in_eV": 1.11}, "notes_on_the_results": {"notes": ["Band gap (HISS): 2.56 eV, indirect, from X to L. The least direct gap is 3.67 eV, at a point near k = (0.78, 0.44, 0.22). r²SCAN+rVV10's own gap is 1.56 eV, and its least direct gap is 2.65 eV. Here k is in the reciprocal axes of the conventional cell."]}, "run_times": {"this_calculation": ["HISS single point with band energies (10 atoms, 3×3×3 k-mesh, bands at 4 k-points): 4.1 min on 16 vCPUs (Intel Xeon)."]}}